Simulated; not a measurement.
{"formula": "AuCrTe2", "space_group": "R-3m", "property": "electric field gradients and quadrupole couplings", "method": {"name": "r²SCAN+rVV10", "program": "dft", "known_error": "These runs use the DFT code's usual PAW data, as the ground state did."}, "notes": ["The gradients are for atoms at rest. Vzz is the tensor's principal value of largest size. A coupling is the size of eQVzz/h, for the isotope's tabulated quadrupole moment Q (Stone, IAEA, INDC(NDS)-0833, 2021).", "Spin–orbit coupling is left out, which can move the gradients at and beside Au and Te. In our tests it moved some heavy elements' by next to nothing, and Bi's in Bi₂Se₃ by over half.", "The gradients are those of the magnetic state, whose order, uneven filling of the orbitals or slight distortion can give a site a gradient or an asymmetry that the structure's symmetry forbids. Where it makes a site's atoms differ, the largest is given. An NQR line leaves out the hyperfine field of that order, which would split it.", "The remaining notes are on the crystal's structure and ground state.", "r²SCAN+rVV10 can choose the wrong magnetic order, or give one to a crystal that really has none."], "caution": "The crystal's structure or ground state is in some doubt; see the notes after the results.", "structure": {"cell": {"a": 4.002, "c": 24.02}, "sites": [["Au", "3a", 0, 0, 0], ["Cr", "3b", 0, 0, 0.5], ["Te", "6c", 0, 0, 0.1069]], "relaxed_in": "r²SCAN+rVV10", "starting_structure": "a calculated one from the Alexandria database"}, "values": {"sites": {"Au": {"Vzz_1e21_V_per_m2": -42.5, "asymmetry": 0.0, "Vzz_axis": "along c (towards a neighbouring Te)", "isotope": "197Au", "quadrupole_coupling_size_MHz": 562, "highest_NQR_line_MHz": 281}, "Cr": {"Vzz_1e21_V_per_m2": 1.53, "asymmetry": 0.0, "isotope": "53Cr", "quadrupole_coupling_size_MHz": 5.56, "highest_NQR_line_MHz": 2.78}, "Te": {"Vzz_1e21_V_per_m2": 16.0, "asymmetry": 0.0}}}, "ground_state": {"method": "r²SCAN+rVV10", "program": "dft", "energy_above_hull_meV_per_atom": 83, "magnetic_order": "antiferromagnetic", "kind_of_order_is_decided_in_this_method": false}, "notes_on_the_results": {"notes": ["By Löwdin's projections in the DFT code, Au's d orbitals hold 9.78 electrons, and dxy + dx²−y² − (dxz + dyz)/2 − dz² is +0.17, with z along the axis of Vzz. These counts move charge from anions to cations, so they compare only between sites with like neighbours, and to about 0.03 electron. A positive imbalance makes Vzz more positive, but uneven p orbitals, which aren't counted, often outweigh it.", "The gradient at Au is less sure than the known error says. Those of linear gold(I) were 11 to 38% too small, and those of square-planar gold(III) up to 1.9 mm/s off, most of all where the measured one is near zero.", "The remaining notes are on the crystal's structure and ground state.", "The magnetic order is undecided, since the lowest states are too close to rank with confidence.", "Calculated moments can open a gap as narrow as this crystal's in one that is really a metal, as r²SCAN's do in TaSe₂, though a real gap may also be wider."]}, "run_times": {"this_property": ["r²SCAN+rVV10 single point with electric field gradients (8 atoms, 2,000 k-points, spin-polarised): 92 s on 16 vCPUs (Intel Xeon).", "r²SCAN+rVV10 single point with electric field gradients on a coarser k-mesh as a check (8 atoms, 1,024 k-points, spin-polarised): 78 s on 16 vCPUs (Intel Xeon).", "r²SCAN+rVV10 single point (8 atoms, 1,323 k-points, spin-polarised): 60 s on 16 vCPUs (AMD EPYC).", "Together these used 61 vCPU-minutes."]}}